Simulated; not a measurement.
{"formula": "CaSnF6", "space_group": "Fm-3m", "property": "point defect", "of": {"defect": "Sb on Sn's site"}, "method": {"name": "HSE06 supercell at one k-point, with the atoms held where r²SCAN left them after a search in PBEsol, and corrected for its size", "program": "VASP 6.6.1, with our DFT code for the band gap and the permittivities, and pydefect 0.10.1 for the correction", "known_error": "Twenty donors' levels were 0.13 eV from measured ones on average, but the eight deeper than 0.1 eV were 0.3 off and the worst 1.2."}, "notes": ["Charges from +1 to −1 were calculated, in a supercell of 48 atoms whose images lie 10.3 Å apart. There, at one mean-value k-point, away from Γ, VASP relaxed ten defect structures with PBEsol, and then, with r²SCAN, the best at each charge that the defect held. A relaxation stops, often at its first step in the second functional, once it is predicted to gain under 4 meV more in the first or 8 meV in the second, and that gain is counted. One that runs out of steps may have up to 50 meV left. The size correction (after Kumagai and Oba) uses a static permittivity of 4.4.", "VASP then ran HSE06 on three of the defect's structures and on the perfect cell, with the atoms held. Those are the states that were stable in r²SCAN or might become so, and the hybrid hasn't tested any other charge. The valence-band top is the perfect cell's highest level, moved by r²SCAN's step from its k-point to the true top, and the gap of 8.1 eV is HSE06's by our DFT code. These values leave out spin–orbit coupling, which hardly changes the ground state's gap.", "Only the nearest neighbours are listed, so longer bonds may be left out.", "The remaining notes are on the crystal's structure and ground state.", "The gap of a halide in r²SCAN is typically 25 to 35% too narrow, by our tests."], "caution": "Some of these results are doubtful; see the notes after them.", "structure": {"cell": {"a": 8.427}, "sites": [["Ca", "4a", 0, 0, 0], ["Sn", "4b", 0.5, 0.5, 0.5], ["F", "24e", 0.2664, 0, 0]], "relaxed_in": "r²SCAN", "starting_structure": "a calculated one from the Materials Project"}, "values": {"host_band_gap_eV": 8.1, "stable_charges": [1, 0, -1], "transition_levels": [{"charges": "+1/0", "above_valence_band_eV": 5.63, "below_conduction_band_eV": 2.46}, {"charges": "0/-1", "above_valence_band_eV": 6.15, "below_conduction_band_eV": 1.95}]}, "ground_state": {"method": "r²SCAN", "program": "our DFT code", "energy_above_hull_meV_per_atom": 0, "magnetic_order": "none"}, "notes_on_the_results": {"notes": ["As the Fermi level rises through the gap, the defect's charge goes from +1 to 0, then −1. (+1/0) lies 5.63 eV above the valence-band top and 2.46 eV below the conduction-band bottom. (0/−1) lies 6.15 eV above the valence-band top and 1.95 eV below the conduction-band bottom.", "Counting from the valence-band top, the study from r²SCAN's energies, in the same gap, has (+1/0) at 5.54 eV; (0/−1) at 6.25 eV.", "At a charge of +1, it has 6 F at 1.89 Å, where Sn had 6 F at 1.97 Å. At a charge of 0, with one unpaired electron and 39% of the atoms' spin on one Sb, it has 6 F at 2.03 Å, where Sn had 6 F at 1.97 Å. At a charge of −1, it has 6 F at 2.06 to 2.25 Å, where Sn had 6 F at 1.97 Å.", "HSE06 often makes so wide a gap too narrow, by a few tenths of an eV or, in the widest, by over 2 eV, so levels may lie further from one edge or both than is given, and one just inside the true gap may be missed.", "Another form of this crystal is 2 meV per atom lower, so this one may be unstable to a distortion that this supercell can't hold."]}, "run_times": {"this_property": ["Our DFT code, HSE06 single point (8 atoms, 4×4×4 k-mesh): 12 s on 16 vCPUs (AMD EPYC).", "Our DFT code, r²SCAN single point with band energies (8 atoms, 5×5×5 k-mesh, bands at 4 k-points): 5 s on 4 vCPUs (AMD EPYC).", "Our DFT code, r²SCAN DFPT Γ-point phonons, permittivity and Born charges with their ground state (8 atoms, 4×4×4 k-mesh, further k-points of its own for the field's response): 27 s on 4 vCPUs (AMD EPYC).", "pydefect, finite-size charge corrections, 11 runs: 2 s each on 4 vCPUs (AMD EPYC), summing to 22 s.", "Its runs, timed or not, include those on the perfect crystal, and the semilocal search for the defect's structures."]}}